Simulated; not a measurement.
{"formula": "MnAuTe4", "space_group": "C2/m", "property": "magnetic ground state among collinear orders", "method": {"name": "r²SCAN+rVV10", "program": "dft", "known_error": "On metals of V to Ni other than oxides and halides in our tests, it told rightly whether a magnet has a net moment or is an antiferromagnet in 82 of 96, made strong magnets' net moments 14% too large on average, and gave moments to 13 of 22 that have no magnetic order. Its competing phases and elements may have used any of our builds. Put on one zero, their energies agreed within 0.13 meV per atom in nine of ten, but about one magnetic run in fifty ended in another state."}, "notes": ["The moments are spins alone, and a site's is that within a sphere whose radius is about 0.4 of its atom's shortest bond.", "A label such as Te1 counts that element's sites, in the structure's order.", "The values with spin–orbit coupling rest on a further run, with no atom moved and the spins started along c. All the others leave it out.", "The polarisation is averaged over about 0.1 eV.", "Moments that are too large can reverse the polarisation's sign, as they do in iron.", "In our tests, without rVV10, r²SCAN made most magnetic metals' net moments too large, a few by over half. A weak moment can be several times too large, and even a large one may not be real."], "caution": "Some of these results are doubtful; see the notes after them.", "structure": {"cell": {"a": 13.257, "b": 4.032, "c": 7.208, "beta": 123.71}, "sites": [["Mn", "2a", 0, 0, 0], ["Au", "2d", 0, 0.5, 0.5], ["Te", "4i", 0.1537, 0, 0.8475], ["Te", "4i", 0.3775, 0, 0.6944]], "relaxed_in": "r²SCAN+rVV10", "starting_structure": "a calculated one from the Alexandria database"}, "values": {"magnetic_order": "ferromagnetic", "kind_of_order_is_decided_in_this_method": false, "net_moment_μB_per_formula_unit": 3.64, "magnetisation_T": 0.26, "site_moments_μB": {"Mn": 3.9, "Te1": -0.03, "Te2": -0.12}, "spin_polarisation_at_fermi_level_percent": 37, "with_spin_orbit": {"sizes_of_spin_moments_μB": {"Mn": 3.9}, "net_spin_moment_μB_per_formula_unit": 3.64}, "without_it_on_the_same_k_points": {"sizes_of_spin_moments_μB": {"Mn": 3.9}, "net_spin_moment_μB_per_formula_unit": 3.64}, "list_of_orders": [{"order": "parallel spins", "energy_meV_per_magnetic_atom": 0}, {"order": "spins opposed in none of the Mn–Mn pairs at 4.03 Å, none at 6.85 Å, half at 6.93 Å and half at 7.21 Å", "energy_meV_per_magnetic_atom": 5.9}, {"order": "spins opposed in none of the Mn–Mn pairs at 4.03 Å, none at 6.85 Å, all at 6.93 Å and all at 7.21 Å", "energy_meV_per_magnetic_atom": 31}, {"order": "spins opposed in all of the Mn–Mn pairs at 4.03 Å, half at 6.85 Å, half at 6.93 Å and all at 7.21 Å", "energy_meV_per_magnetic_atom": 51}]}, "ground_state": {"method": "r²SCAN+rVV10", "program": "dft", "energy_above_hull_meV_per_atom": 31}, "notes_on_the_results": {"notes": ["By their coarse meshes of k-points, the list's energies can be several meV off.", "Another structure of this formula, one built by analogy with a form of AuCrTe₄, in space group P2/m, lies 18 meV per atom below the crystal.", "The magnetic order is undecided, since the lowest states are too close to rank with confidence. One of them has opposed spins and no net moment, and the values are for another.", "This is the lowest state found from seven collinear starts. The list's distances and energies, per Mn, are from rougher runs with fewer k-points, on the structure relaxed from parallel spins. With the two compared states relaxed and with the full k-points, the best other state lies 3.2 meV per Mn higher. The list leaves out further states, from +52 up."]}}